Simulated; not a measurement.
{"formula": "CeO2", "space_group": "Fm-3m", "property": "the optical frequencies, with the atoms that move in each", "method": {"name": "lattice dynamics at Γ, starting from the crystal as relaxed in LDA", "program": "our DFT code", "run_in": "LDA", "as_run": ["Our DFT code calculated the vibrations at Γ by perturbation theory in LDA, for the relaxed crystal."], "in_general": "The harmonic frequencies at the zone centre of the primitive cell are calculated in the ground state's own method and magnetic order, for a metal or an insulator. They leave out the longitudinal shift, anharmonicity and the rest of the zone, so they can't show that a crystal is stable. Against 15 or more crystals' measurements, r²SCAN's and HSE06's highest frequency was typically 2 or 3% off, more if soft. Our DFT code gives the force constants, or VASP the forces on displaced atoms, from which our own scripts take them. The scripts impose the crystal's symmetry and the acoustic sum rule, and find the modes."}, "notes": ["Our DFT code calculated the vibrations at Γ by perturbation theory in LDA, for the relaxed crystal."], "structure": {"cell": {"a": 5.358}, "sites": [["Ce", "4a", 0, 0, 0], ["O", "8c", 0.25, 0.25, 0.25]], "relaxed_in": "LDA", "starting_structure": "a measured one from the Crystallography Open Database"}, "values": {"lowest_optical_vibration_at_Γ_in_cm⁻¹": 293, "highest_vibration_at_Γ_without_the_longitudinal_shift_in_cm⁻¹": 446}, "notes_on_the_results": {"notes": ["Optical vibrations at Γ in cm⁻¹, each with the element that has the largest share of its kinetic energy: 293 (×3, 81% O), 446 (×3, 100% O). In a polar crystal these are the transverse frequencies.", "Each element's frequency in cm⁻¹, if one of its atoms moved in every primitive cell, all in step, with the other atoms held, as a root mean square over sites and directions: Ce 126 and O 367. That leaves out the forces between an atom and its own copies, the nearest 3.8 Å away, so an atom that moved alone could be far faster. The root mean square of all the frequencies at Γ, with the three acoustic ones as zero, is 308 cm⁻¹."]}, "run_times": {"this_calculation": ["Our DFT code, LDA DFPT Γ-point phonons with their ground state (3 atoms, 7×7×7 k-mesh): 7 s on 4 vCPUs (Intel Xeon)."]}}